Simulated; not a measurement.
{"formula": "Nb2CS2", "space_group": "P-3m1", "property": "plasma frequency and Fermi velocity", "method": {"name": "r²SCAN+rVV10", "program": "The DFT code and BoltzTraP2 26.3.1", "known_error": "In our tests on 28 metals, its plasma frequencies missed the measured ones by 13% in the median and were mostly too high, most of all in the magnets Fe and FeSn, at 1.7 and 2.6 times the measured."}, "notes": ["BoltzTraP2 interpolated the bands from 2095 irreducible k-points. The sums over the Fermi surface are at 300 K, without spin–orbit coupling. The plasma frequency is Drude's, unscreened. All electrons are taken to have one mean free path λ, which isn't calculated. Correlations that make electrons heavier are left out."], "values": {"plasma_frequency_eV": 3.88, "rms_fermi_velocity_1e5_m_per_s": 5.69, "resistivity_times_mean_free_path_1e-16_ohm_m2": 19.7, "lowest_plasma_frequency_eV": 1.13, "highest_plasma_frequency_eV": 4.69, "resistivity_times_mean_free_path_along_best_axis_1e-16_ohm_m2": 13.6, "resistivity_times_mean_free_path_along_worst_axis_1e-16_ohm_m2": 183}, "structure": {"cell": {"a": 3.279, "c": 8.64}, "sites": [["Nb", "2d", "1/3", "2/3", 0.1379], ["C", "1a", 0, 0, 0], ["S", "2d", "1/3", "2/3", 0.6746]], "relaxed_in": "r²SCAN+rVV10", "starting_structure": "a measured one from the Crystallography Open Database"}, "ground_state": {"method": "r²SCAN+rVV10", "program": "dft", "energy_above_hull_meV_per_atom": 36, "magnetic_order": "none"}, "notes_on_the_results": {"notes": ["The plasma frequency is 4.69 eV in the ab plane and 1.13 along c, with a root mean square of 3.88. On their own k-mesh, these sums have 0.29 states per eV and atom at the Fermi level.", "The resistivity times λ is 13.6 × 10⁻¹⁶ Ω m² in the ab plane and 183 along c, with a harmonic mean of 19.7."]}, "run_times": {"this_property": ["r²SCAN+rVV10 single point with band energies, 2 runs (5 atoms, 576 k-points): 9 s (bands at 119 k-points) and 11 s (bands at 303 k-points) on 4 vCPUs (AMD EPYC).", "r²SCAN+rVV10 single point with band energies, 5 runs (5 atoms, 576 k-points): from 5 s (bands at 766 k-points) to 9 s (bands at 2,095 k-points) on 16 vCPUs (AMD EPYC), summing to 33 s.", "BoltzTraP2, band interpolation and Boltzmann transport, 4 runs (5 atoms, 3 bands): from 6 s (119 irreducible k-points) to 37 s (2,095 irreducible k-points) on 4 vCPUs (AMD EPYC), summing to 58 s.", "Together these used 14 vCPU-minutes."]}}